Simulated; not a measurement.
{"formula": "BaSnO2", "space_group": "P2_1/c", "property": "Seebeck coefficient against doping and temperature", "of": {"carriers": "holes"}, "method": {"name": "Boltzmann equation at a constant relaxation time, on HSE06's bands with spin–orbit coupling, as our own script fitted them to its levels and r²SCAN's", "program": "The DFT code and BoltzTraP2 26.3.1", "known_error": "In our only tests with gaps over 1 eV in r²SCAN, on three oxides and TiCoSb, whose gaps reach 2.2 eV, it fell short of all 14 measured coefficients, typically by a third. Our checks add no k-points between the lines that a note describes, so a value can occasionally be off by several times what they show, above all where many bands cross near an edge, as in a supercell."}, "notes": ["Each mass is that of one parabolic band with as many holes and the same conductivity or Seebeck coefficient.", "The values without an axis are for grains of all orientations side by side. In so low a symmetry the axes are the conductivity's principal ones, which are found anew at each doping and temperature.", "While one sign of carrier conducts, the coefficient depends on how the relaxation time changes with energy, and not on its length. The second set of values has scattering in proportion to the density of states, which in doped crystals missed measurements by more, nearly always falling short, and sometimes had the wrong sign.", "The highest power factor is sought among the dopings of 10¹⁷ to 10²¹ per cm³ that give the coefficient the carriers' own sign, and leave the Fermi level within 0.5 eV of the gap.", "Doping only moves the Fermi level in the static crystal's bands, which is crude at 10²¹ per cm³. Phonon drag and polarons are left out, and whether the crystal can be so doped or so heated isn't calculated.", "The remaining notes are on the crystal's structure and ground state.", "The gap in r²SCAN is typically 20 to 30% too narrow, by our tests."], "values": {"net_doping_per_cm3": [1e+18, 1e+19, 1e+20, 1e+21], "seebeck_coefficient_microvolt_per_K": {"300 K": [539, 342, 153, 39], "600 K": [620, 422, 229, 74], "900 K": [669, 471, 276, 102]}, "seebeck_coefficient_with_scattering_by_density_of_states_microvolt_per_K": {"300 K": [509, 312, 125, 23], "600 K": [581, 383, 189, 44], "900 K": [625, 427, 232, 65]}, "seebeck_coefficient_by_axis_microvolt_per_K": {"best conducting": {"300 K": [541, 343, 155, 42], "600 K": [624, 426, 233, 76], "900 K": [673, 475, 279, 103]}, "second": {"300 K": [533, 336, 146, 38], "600 K": [611, 413, 220, 71], "900 K": [660, 462, 267, 98]}, "third": {"300 K": [567, 370, 181, 21], "600 K": [638, 440, 242, 70], "900 K": [682, 483, 286, 117]}}, "conductivity_over_relaxation_time_1e18_per_ohm_m_s": {"300 K": [0.034, 0.34, 3.3, 25], "600 K": [0.031, 0.31, 3.0, 24], "900 K": [0.028, 0.28, 2.7, 23]}, "conductivity_over_relaxation_time_by_axis_1e18_per_ohm_m_s": {"best conducting": {"300 K": [0.055, 0.55, 5.4, 45], "600 K": [0.052, 0.51, 5.1, 43], "900 K": [0.048, 0.48, 4.7, 41]}, "second": {"300 K": [0.04, 0.39, 3.7, 25], "600 K": [0.034, 0.34, 3.2, 24], "900 K": [0.029, 0.29, 2.9, 23]}, "third": {"300 K": [0.006, 0.061, 0.66, 5.8], "600 K": [0.0067, 0.067, 0.68, 5.7], "900 K": [0.0065, 0.065, 0.65, 5.6]}}, "fermi_level_below_the_valence_band_top_eV": {"300 K": [-0.1, -0.04, 0.04, 0.23], "600 K": [-0.26, -0.14, 0.0, 0.22], "900 K": [-0.43, -0.25, -0.06, 0.21]}, "conductivity_mass_in_electron_masses": {"300 K": [0.84, 0.84, 0.87, 1.1], "600 K": [0.92, 0.92, 0.94, 1.2], "900 K": [1.0, 1.0, 1.0, 1.2]}, "seebeck_mass_in_electron_masses": {"300 K": [1.4, 1.4, 1.4, 1.3], "600 K": [1.3, 1.3, 1.3, 1.3], "900 K": [1.3, 1.3, 1.3, 1.2]}, "highest_power_factor_over_relaxation_time_1e10_W_per_m_K2_s": {"300 K": 7.7, "600 K": 18, "900 K": 28}, "doping_at_that_power_factor_per_cm3": {"300 K": 1e+20, "600 K": 3e+20, "900 K": 4e+20}, "seebeck_coefficient_at_that_power_factor_microvolt_per_K": {"300 K": 156, "600 K": 152, "900 K": 160}, "gap_of_these_bands_eV": 2.21}, "structure": {"cell": {"a": 5.268, "b": 11.015, "c": 5.464, "beta": 92.37}, "sites": [["Ba", "4e", 0.0149, 0.1263, 0.2418], ["Sn", "4e", 0.4893, 0.6285, 0.7556], ["O", "4e", 0.1221, 0.1288, 0.7329], ["O", "4e", 0.448, 0.6979, 0.1063]], "relaxed_in": "r²SCAN", "starting_structure": "a calculated one from the Open Quantum Materials Database"}, "ground_state": {"method": "r²SCAN", "program": "dft", "energy_above_hull_meV_per_atom": 89, "magnetic_order": "none"}, "notes_on_the_results": {"notes": ["The bands are r²SCAN's, corrected by a fit to HSE06's own levels at 37 k-points. Near the edges the fit misses a point that is left out of it by about 2 meV, on average.", "The bands have a gap of 2.21 eV, against a gap of 1.80 eV in r²SCAN with spin–orbit coupling.", "Within 0.3 eV of their top, the valence bands have maxima at the zone-boundary point k = (0.5, 0, 0) (one valley) and at the zone-boundary point k = (0.5, 0.5, 0) (one valley, 0.01 eV lower). Here k is in the reciprocal axes of the conventional cell. Valleys with a barrier of under 15 meV between them count as one. Where two bands cross, the interpolation can make the crossing look like a valley.", "The sums count the calculated bands' states within 1.2 eV of the band edges, with BoltzTraP2's limit on the Fermi function's argument (fd._FD_XMAX) set to 60. For the second set, our script finds the mean squared velocity at each energy in bins of 0.005 meV, on up to eight randomly shifted k-meshes.", "BoltzTraP2 interpolated the bands from 1,057 k-points that symmetry leaves distinct, and misses further points near the edges by about 1 meV. The crystal's lattice planes lie up to 11.0 Å apart, so each k-point near a band edge was put on a line of 16 across the zone, at right angles to those planes. As a check, the sums were repeated with lines of half as many, and with a Fourier series that is smoother from one line to the next, each time with other random shifts. That changes the given tables of Seebeck coefficients and conductivities by 3% or less, with a coefficient's size taken as at least 86 μV/K and at most 500."]}, "run_times": {"this_property": ["r²SCAN+SOC single point with band energies, 7 runs (16 atoms, 36 k-points): from 8 s (bands at 7 k-points) to 66 s (bands at 76 k-points) on 16 vCPUs, summing to 5.6 min.", "Gaussian-process model of a hybrid's correction to the bands, 3 runs: 1 s each on 4 vCPUs (AMD EPYC), summing to 3 s.", "HSE06+SOC single point with band energies, 2 runs (16 atoms, 12 k-points, light settings): 2.9 min (bands at 18 k-points) and 4.4 min (bands at 12 k-points) on 16 vCPUs (Intel Xeon).", "r²SCAN+SOC single point with band energies, 8 runs (16 atoms, 36 k-points): from 52 s to 5.1 min (both of those: bands at 100 k-points) on 16 vCPUs (Intel Xeon), summing to 17 min.", "BoltzTraP2, band interpolation and Boltzmann transport, 3 runs (16 atoms, 7 bands): from 9 s (569 irreducible k-points) to 18 s (1,057 irreducible k-points) on 4 vCPUs (Intel Xeon), summing to 41 s.", "BoltzTraP2, band interpolation and search for valleys (16 atoms, 7 bands, 258 irreducible k-points): 2 s on 4 vCPUs (Intel Xeon).", "Together these used 8.0 vCPU-hours."]}}